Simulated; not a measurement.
{"formula": "Au2Zn4Ga", "space_group": "C2/m", "property": "relaxed structure and formation energy", "method": {"name": "r²SCAN", "program": "our DFT code", "known_error": "On alloys and other crystals with few anions or none in our tests, it missed measured formation enthalpies by 0.05 eV per atom and volumes by 1.5% on average. Its competing phases and elements may have used any of our builds. Put on one zero, their energies agreed within 0.13 meV per atom in nine of ten, but about one magnetic run in fifty ended in another state."}, "notes": ["A learned potential took the relaxation's first steps, and DFT finished it. No distortion of lower symmetry was looked for, except any that an order of spins or orbitals brings, so the crystal may be unstable against one.", "The values with spin–orbit coupling rest on a further run, with no atom moved. All the others leave it out. In our tests on six compounds, our DFT code and VASP differed by 0.01 eV per atom on average in the coupling's effect on the formation energy.", "The hull is built from a list of measured and predicted phases of these elements, in the same method. Most of those were relaxed by a learned potential and then loosely by DFT, which in a few left the potential's cell as it was.", "In our tests the cohesive energies of 22 transition metals missed by 0.4 eV per atom on average, and a compound carries its elements' errors in proportion.", "The states at the Fermi level are averaged over about 0.1 eV.", "A label such as Zn1 counts that element's sites, in the structure's order.", "The formation energy is relative to fcc Au, hcp Zn and α-Ga.", "Our list of phases has no other structure of this formula, so none was compared."], "structure": {"cell": {"a": 8.464, "b": 3.812, "c": 8.325, "beta": 120.74}, "sites": [["Au", "4i", 0.2871, 0, 0.7473], ["Zn", "4i", 0.0815, 0, 0.3909], ["Zn", "4i", 0.3593, 0, 0.1414], ["Ga", "2a", 0, 0, 0]], "relaxed_in": "r²SCAN", "before_relaxation": {"source": "a calculated one from the Alexandria database", "space_group": "C2/m", "cell": {"a": 8.496, "b": 3.899, "c": 8.335, "beta": 118.81}, "sites": [["Au", "4i", 0.2858, 0, 0.7451], ["Zn", "4i", 0.0816, 0, 0.3911], ["Zn", "4i", 0.3612, 0, 0.145], ["Ga", "2a", 0, 0, 0]]}}, "values": {"formation_energy_eV_per_atom": -0.138, "energy_above_hull_meV_per_atom": 55, "cohesive_energy_eV_per_atom": 2.36, "band_gap_eV": 0.0, "states_at_fermi_level_per_eV_per_atom": 0.24, "unenhanced_sommerfeld_coefficient_mJ_per_K2_per_mol_of_atoms": 0.58, "density_g_per_cm3": 10.43, "volume_Å3_per_atom": 16.49, "magnetic_order": "none", "formation_energy_with_spin_orbit_eV_per_atom": -0.151, "band_gap_with_spin_orbit_eV": 0.0, "states_at_fermi_level_with_spin_orbit_per_eV_per_atom": 0.24, "dimensions_of_bonding": 3, "is_polar": false, "nearest_neighbours_Å": {"Au–Zn": 2.56, "Zn–Ga": 2.64}, "neighbours": {"Au": "8 Zn at 2.56 to 3.01 Å and 2 Ga at 2.73 Å", "Zn1": "4 Au (1 at 2.56, 1 at 2.72 and 2 at 2.74 Å), 5 Zn (2 at 2.74, 1 at 2.79 and 2 at 3.13 Å) and 1 Ga at 2.96 Å", "Zn2": "3 Ga (1 at 2.64 and 2 at 2.81 Å), 4 Au (1 at 2.64, 2 at 2.68 and 1 at 3.01 Å) and 4 Zn (2 at 2.74 and 2 at 2.85 Å)", "Ga": "8 Zn (2 at 2.64, 4 at 2.81 and 2 at 2.96 Å) and 4 Au at 2.73 Å [cuboctahedron]"}, "shortest_distances_of_other_pairs_Å": {"Au–Au": 3.81, "Ga–Ga": 3.81}, "lowest_mixture_of_other_formulas": [{"formula": "AuZn3", "space_group": "Pm-3n", "share_of_atoms": 0.667, "formation_energy_eV_per_atom": -0.18, "structure_is_from": "the Materials Project"}, {"formula": "AuGa2", "space_group": "Fm-3m", "share_of_atoms": 0.214, "formation_energy_eV_per_atom": -0.225, "structure_is_from": "the Materials Project"}, {"formula": "Au2Zn3", "space_group": "Cmcm", "share_of_atoms": 0.119, "formation_energy_eV_per_atom": -0.211, "structure_is_from": "Alexandria"}], "energy_above_that_mixture_meV_per_atom": 55}, "notes_on_the_results": {"notes": ["No lower state came from starting with parallel spins."]}, "run_times": {"relaxation_and_ground_state": ["The learned potential PET-MAD, first guess at the structure, which DFT may not use (7 atoms): 12 s on 4 vCPUs (AMD EPYC).", "Our DFT code, r²SCAN single point, 4 runs (7 atoms): from 10 s (324 k-points, light settings) to 16 s (324 k-points, spin-polarised, light settings) on 4 vCPUs (AMD EPYC), summing to 53 s.", "Our DFT code, r²SCAN single point (7 atoms, 882 k-points): 9 s on 16 vCPUs (AMD EPYC).", "Our DFT code, r²SCAN relaxation, 2 runs (7 atoms): 18 s (405 k-points, 8 steps) and 31 s (882 k-points, 10 steps) on 16 vCPUs (AMD EPYC).", "Our DFT code, r²SCAN single point with band energies (7 atoms, 400 k-points, bands at 548 k-points): 9 s on 16 vCPUs (AMD EPYC).", "Our DFT code, r²SCAN single point with density of states (7 atoms, 192 k-points, 1,536-point k-mesh for the density of states): 9 s on 16 vCPUs (AMD EPYC).", "Our DFT code, r²SCAN+SOC single point with density of states (7 atoms, 192 k-points, 1,536-point k-mesh for the density of states): 37 s on 16 vCPUs (AMD EPYC).", "Together these used 34 vCPU-minutes."]}}